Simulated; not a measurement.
{"formula": "CsGaS2", "space_group": "C2/c", "property": "Seebeck coefficient against doping and temperature", "of": {"carriers": "electrons"}, "method": {"name": "Boltzmann equation at a constant relaxation time, on HSE06's bands with spin–orbit coupling", "program": "The DFT code and BoltzTraP2 26.3.1", "known_error": "In our only tests with gaps over 1 eV in r²SCAN, on three oxides and TiCoSb, whose gaps reach 2.2 eV, it fell short of all 14 measured coefficients, typically by a third. Our tests had bands that were fitted to HSE06's levels at fewer k-points."}, "notes": ["Each mass is that of one parabolic band with as many electrons and the same conductivity or Seebeck coefficient.", "The values without an axis are for grains of all orientations side by side. In so low a symmetry the axes are the conductivity's principal ones, which are found anew at each doping and temperature.", "While one sign of carrier conducts, the coefficient depends on how the relaxation time changes with energy, and not on its length. The second set of values has scattering in proportion to the density of states, which in doped crystals missed measurements by more, nearly always falling short, and sometimes had the wrong sign.", "The highest power factor is sought among the dopings of 10¹⁷ to 10²¹ per cm³ that give the coefficient the carriers' own sign, and leave the Fermi level within 0.5 eV of the gap.", "Doping only moves the Fermi level in the static crystal's bands, which is crude at 10²¹ per cm³. Phonon drag and polarons are left out, and whether the crystal can be so doped or so heated isn't calculated.", "The remaining notes are on the crystal's structure and ground state.", "A real form can lie above another if it is made at high pressure or temperature. DFT can also misrank two forms, as r²SCAN puts rutile above anatase, and hcp Co above bcc.", "The gap in r²SCAN+rVV10 is typically 20 to 30% too narrow, by our tests."], "values": {"net_doping_per_cm3": [1e+18, 1e+19, 1e+20, 1e+21], "seebeck_coefficient_microvolt_per_K": {"300 K": [-476, -303, -186, -60], "600 K": [-657, -460, -274, -108], "900 K": [-716, -518, -323, -138]}, "seebeck_coefficient_with_scattering_by_density_of_states_microvolt_per_K": {"300 K": [-325, -139, -5, -35], "600 K": [-483, -288, -116, -53], "900 K": [-576, -379, -193, -72]}, "seebeck_coefficient_by_axis_microvolt_per_K": {"best conducting": {"300 K": [-504, -330, -202, -64], "600 K": [-673, -476, -287, -114], "900 K": [-726, -528, -332, -144]}, "second": {"300 K": [-480, -306, -187, -58], "600 K": [-655, -459, -272, -103], "900 K": [-712, -514, -318, -133]}, "third": {"300 K": [-410, -232, -118, -38], "600 K": [-582, -386, -210, -73], "900 K": [-661, -464, -273, -115]}}, "conductivity_over_relaxation_time_1e18_per_ohm_m_s": {"300 K": [0.063, 0.59, 4.7, 36], "600 K": [0.043, 0.42, 4.0, 34], "900 K": [0.036, 0.36, 3.5, 30]}, "conductivity_over_relaxation_time_by_axis_1e18_per_ohm_m_s": {"best conducting": {"300 K": [0.086, 0.83, 7.5, 66], "600 K": [0.07, 0.7, 6.8, 62], "900 K": [0.063, 0.63, 6.2, 56]}, "second": {"300 K": [0.063, 0.59, 4.8, 36], "600 K": [0.043, 0.42, 4.0, 33], "900 K": [0.035, 0.35, 3.4, 29]}, "third": {"300 K": [0.04, 0.35, 1.8, 6.8], "600 K": [0.015, 0.14, 1.2, 6.1], "900 K": [0.009, 0.089, 0.82, 5.3]}}, "fermi_level_above_the_conduction_band_bottom_eV": {"300 K": [-0.06, 0.01, 0.08, 0.22], "600 K": [-0.22, -0.1, 0.03, 0.2], "900 K": [-0.41, -0.23, -0.05, 0.17]}, "conductivity_mass_in_electron_masses": {"300 K": [0.45, 0.48, 0.6, 0.78], "600 K": [0.66, 0.67, 0.7, 0.84], "900 K": [0.79, 0.79, 0.81, 0.93]}, "seebeck_mass_in_electron_masses": {"300 K": [0.87, 1.0, 1.8, 2.1], "600 K": [1.8, 1.8, 1.9, 2.0], "900 K": [1.9, 1.9, 1.9, 1.8]}, "highest_power_factor_over_relaxation_time_1e10_W_per_m_K2_s": {"300 K": 20, "600 K": 44, "900 K": 61}, "doping_at_that_power_factor_per_cm3": {"300 K": 3e+20, "600 K": 5e+20, "900 K": 7e+20}, "seebeck_coefficient_at_that_power_factor_microvolt_per_K": {"300 K": -131, "600 K": -155, "900 K": -171}, "gap_of_these_bands_eV": 4.42}, "structure": {"cell": {"a": 7.338, "b": 12.148, "c": 5.9, "beta": 113.45}, "sites": [["Cs", "4e", 0, 0.1443, 0.25], ["Ga", "4e", 0, 0.5033, 0.25], ["S", "8f", 0.1829, 0.3983, 0.0956]], "relaxed_in": "r²SCAN+rVV10", "starting_structure": "a measured one from the Crystallography Open Database"}, "ground_state": {"method": "r²SCAN+rVV10", "program": "dft", "energy_above_hull_meV_per_atom": 26, "magnetic_order": "none"}, "notes_on_the_results": {"notes": ["HSE06's levels were calculated at every k-point. A rough fit to them, from r²SCAN's bands, served only to choose the first of those k-points.", "The bands have a gap of 4.42 eV, against a gap of 3.78 eV in r²SCAN with spin–orbit coupling.", "Within 0.3 eV of their bottom, the conduction bands have minima at Γ (one valley), at a point near k = (0.35, 0.02, 0.35) (2 valleys, 0.08 eV higher), at a point near k = (0.68, 0.02, −0.35) (2 valleys, 0.09 eV higher) and at the zone-boundary point k = (0, 1, 0) (one valley, 0.28 eV higher). Here k is in the reciprocal axes of the conventional cell. Valleys with a barrier of under 15 meV between them count as one. Where two bands cross, the interpolation can make the crossing look like a valley.", "The sums count the calculated bands' states within 1.2 eV of the band edges, with BoltzTraP2's limit on the Fermi function's argument (fd._FD_XMAX) set to 60. For the second set, our script finds the mean squared velocity at each energy in bins of 0.005 meV, on up to eight randomly shifted k-meshes.", "BoltzTraP2 interpolated the bands from 286 k-points that symmetry leaves distinct, and misses further points near the edges by about 1 meV. As a check, the sums were repeated with those further points in the interpolation, with other random shifts. That changes the given tables of Seebeck coefficients and conductivities by 1% or less, with a coefficient's size taken as at least 86 μV/K and at most 500.", "The remaining notes are on the crystal's structure and ground state.", "The crystal lies 26 meV per atom above another structure of this formula, one from OQMD in space group C2/c too but with its atoms arranged differently."]}, "run_times": {"this_property": ["r²SCAN single point, 2 runs (8 atoms): 7 s (36 k-points) and 11 s (160 k-points) on 4 vCPUs (AMD EPYC).", "r²SCAN single point with band energies, 2 runs (8 atoms, 36 k-points): 10 s (bands at 56 k-points) and 12 s (bands at 98 k-points) on 4 vCPUs (AMD EPYC).", "r²SCAN+SOC single point with band energies, 7 runs (8 atoms, 36 k-points): from 7 s (bands at 11 k-points) to 26 s (bands at 181 k-points) on 16 vCPUs, summing to 1.7 min.", "Gaussian-process model of a hybrid's correction to the bands, 4 runs: 2 to 3 s each on 4 vCPUs (AMD EPYC), summing to 9 s.", "HSE06+SOC single point with band energies, 3 runs (8 atoms, 24 k-points, light settings): from 64 s (bands at 25 k-points) to 2.2 min (bands at 20 k-points) on 16 vCPUs, summing to 5.1 min.", "HSE06+SOC single point with band energies, 4 runs (8 atoms, 24 k-points, light settings): from 3.8 min (bands at 6 k-points) to 14 min (bands at 41 k-points) on 16 vCPUs (Intel Xeon), summing to 42 min.", "BoltzTraP2, band interpolation and Boltzmann transport, 2 runs (8 atoms, 9 bands): 20 s (322 irreducible k-points) and 23 s (286 irreducible k-points) on 4 vCPUs (AMD EPYC).", "BoltzTraP2, band interpolation and search for valleys (8 atoms, 9 bands, 286 irreducible k-points): 4 s on 4 vCPUs (AMD EPYC).", "Together these used 13 vCPU-hours."]}}